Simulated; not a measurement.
{"formula": "MgZn2N2", "space_group": "P-3m1", "property": "phonon spectrum", "method": {"name": "harmonic phonons by finite displacements in r²SCAN", "program": "The DFT code for the forces and phonopy 4.13 for the interpolation, with our own scripts for the force constants and sums", "known_error": "In our tests of r²SCAN on insulators without moments, the highest optical frequency at Γ, without any longitudinal shift, was typically 1.3% from the measured one (91 crystals) and the entropy at 298 K 1.2% (62), with nine in ten within about 6 and 4%, but one soft polar mode was 30% too low."}, "notes": ["The force constants are from frozen waves at 8 distinct wavevectors, on a superlattice that is at least 11 Å across.", "The LO–TO splitting is from Born charges and ε∞ found by perturbation theory with r²SCAN.", "The optical frequencies at Γ are without the shift of the longitudinal modes.", "The sums over the modes are given whether or not the crystal survives to each temperature, and leave out anharmonicity and thermal expansion.", "An instability between the calculated wavevectors could be missed, as could a weak one to a uniform strain.", "The Debye temperature is that of a Debye spectrum with the same mean frequency, and can lie far from the usual one, which rests on the sound waves.", "The dispersion's lines are in the reciprocal axes of the conventional cell, and run from Γ up to the wave that doubles the primitive cell. A point with * is interpolated, which is least sure for the lowest branches, and can make a real mode imaginary. At ζ = 0 the longitudinal modes have their shift for that direction."], "structure": {"cell": {"a": 3.309, "c": 5.73}, "sites": [["Mg", "1a", 0, 0, 0], ["Zn", "2d", "1/3", "2/3", 0.3476], ["N", "2d", "1/3", "2/3", 0.7665]], "relaxed_in": "r²SCAN", "starting_structure": "a calculated one from the Alexandria database"}, "values": {"has_imaginary_modes": false, "highest_frequency_cm-1": 617, "optical_frequencies_at_gamma_cm-1": [146, 146, 169, 190, 201, 201, 370, 419, 419, 445, 449, 449], "highest_longitudinal_frequency_at_gamma_cm-1": 611, "frequencies_at_zone_boundary_cm-1": {"L": [38, 92, 135, 173, 185, 225, 225, 264, 293, 330, 410, 486, 492, 588, 597], "A": [89, 89, 107, 107, 144, 151, 208, 208, 323, 427, 427, 442, 442, 469, 502], "M": [100, 104, 112, 153, 175, 221, 229, 293, 315, 329, 401, 468, 505, 592, 600]}, "dispersion_cm-1": {"(ζ, 0, 0)": {"ζ = 0": [0, 0, 0, 146, 146, 169, 190, 201, 219, 370, 419, 445, 449, 449, 611], "ζ = 1/8*": [46, 56, 97, 129, 146, 176, 205, 208, 239, 350, 433, 439, 462, 485, 615], "ζ = 1/4*": [84, 93, 125, 146, 148, 181, 220, 243, 277, 329, 424, 458, 487, 542, 617], "ζ = 3/8*": [93, 109, 120, 151, 159, 211, 227, 281, 296, 334, 407, 468, 502, 579, 609], "ζ = 1/2": [100, 104, 112, 153, 175, 221, 229, 293, 315, 329, 401, 468, 505, 592, 600]}, "(ζ, ζ, 0)": {"ζ = 0": [0, 0, 0, 146, 146, 169, 190, 201, 219, 370, 419, 445, 449, 449, 611], "ζ = 1/6": [66, 108, 131, 148, 177, 189, 203, 273, 275, 324, 418, 471, 501, 553, 614], "ζ = 1/4*": [75, 103, 105, 194, 195, 218, 225, 282, 294, 337, 394, 508, 536, 576, 600], "ζ = 1/3": [80, 80, 104, 211, 219, 219, 255, 255, 291, 367, 367, 544, 566, 566, 582], "ζ = 1/2": [100, 104, 112, 153, 175, 221, 229, 293, 315, 329, 401, 468, 505, 592, 600]}, "(0, 0, ζ)": {"ζ = 0": [0, 0, 0, 146, 146, 190, 201, 201, 350, 419, 419, 445, 449, 449, 499], "ζ = 1/8*": [26, 26, 43, 142, 142, 188, 202, 202, 346, 420, 420, 448, 448, 449, 499], "ζ = 1/4*": [52, 52, 83, 132, 132, 181, 205, 205, 336, 423, 423, 446, 446, 458, 501], "ζ = 3/8*": [75, 75, 118, 118, 118, 169, 207, 207, 327, 426, 426, 443, 443, 466, 502], "ζ = 1/2": [89, 89, 107, 107, 144, 151, 208, 208, 323, 427, 427, 442, 442, 469, 502]}}, "density_of_states": {"bin_width_cm-1": 40, "percent_of_modes": [0, 6, 11, 7, 12, 11, 7, 7, 6, 4, 4, 4, 7, 4, 9, 2]}, "mean_frequency_cm-1": 300, "mean_frequency_by_element_cm-1": {"Mg": 251, "Zn": 176, "N": 447}, "debye_temperature_of_the_mean_frequency_K": 575, "widest_gap_cm-1": 0, "zero_point_energy_meV_per_atom": 55.7, "vibrational_free_energy_meV_per_atom": {"50 K": 55, "100 K": 53, "200 K": 42, "298 K": 22, "600 K": -76, "1000 K": -264}, "vibrational_entropy_J_per_K_mol_atoms": {"50 K": 1.8, "100 K": 6.3, "200 K": 15.5, "298 K": 23.0, "600 K": 38.6, "1000 K": 50.9}, "isochoric_heat_capacity_J_per_K_mol_atoms": {"50 K": 3.8, "100 K": 9.6, "200 K": 17.0, "298 K": 20.4, "600 K": 23.6, "1000 K": 24.4}, "isochoric_specific_heat_at_298_K_J_per_g_K": 0.558, "mean_on_site_force_constant_N_per_m": {"Mg": 101, "Zn": 160, "N": 180}, "rms_displacement_along_one_axis_at_298_K_Å": {"Mg": 0.1, "Zn": 0.092, "N": 0.083}, "rms_displacement_along_one_axis_at_0_K_Å": {"Mg": 0.058, "Zn": 0.044, "N": 0.057}, "rms_displacement_by_axis_at_298_K_Å": {"Mg": {"c": 0.095, "perpendicular to c": 0.103}, "Zn": {"c": 0.109, "perpendicular to c": 0.082}, "N": {"c": 0.1, "perpendicular to c": 0.073}}}, "ground_state": {"method": "r²SCAN", "program": "dft", "energy_above_hull_meV_per_atom": 30, "magnetic_order": "none"}, "notes_on_the_results": {"notes": ["The zone's boundary is listed only where a wave doubles the cell. The softest mode there has 82% of its kinetic energy on Zn and 15% on Mg.", "The spectrum has no gap wider than 6 cm⁻¹.", "The remaining notes are on the crystal's structure and ground state.", "At its size, the gap in r²SCAN is typically 20 to 40% too narrow, by our tests, and can be under half the real one."]}, "run_times": {"this_property": ["r²SCAN single point, 37 runs: from 9 s (5 atoms, 1,296 k-points) to 59 s (30 atoms, 216 k-points) on 16 vCPUs (AMD EPYC), summing to 17 min.", "r²SCAN DFPT permittivity and Born charges with their ground state (5 atoms, 847 k-points, further k-points of its own for the field's response): 12 s on 16 vCPUs (AMD EPYC).", "phonopy, phonon spectrum and thermal properties from given force constants (5 atoms): 2 s on 4 vCPUs (AMD EPYC).", "phonopy, phonon density of states from given force constants (5 atoms): 2 s on 4 vCPUs (AMD EPYC).", "phonopy, phonon dispersion from given force constants (5 atoms): 1 s on 4 vCPUs (AMD EPYC).", "Together these used 4.5 vCPU-hours."]}}